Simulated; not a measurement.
{"formula": "ZnSnO3", "space_group": "R3c", "property": "surface energy and band edges", "of": {"face": "(1 0 -1 1)", "terminations": ["O, with Sn at 0.46 Å, O at 0.93 Å and Zn at 1.40 Å beneath it as cut", "O, with Zn at 0.30 Å beneath it as cut"]}, "method": {"name": "r²SCAN on a slab", "program": "our DFT code"}, "notes": ["The cut breaks 11.6 Sn–O (2.04 to 2.10 Å) and 11.6 Zn–O (1.99 to 2.33 Å) bonds per nm², for the two new faces together.", "The slab's two sides differ, so its energy and stress are their means, and any pair of numbers is in the order of the terminations.", "The slab is bare and stoichiometric. A learned potential (PET-OMat) chose its cut.", "The values leave out spin–orbit coupling.", "The remaining notes are on the crystal's structure and ground state.", "The gap of an oxide of Zn, Cd, In or tetravalent Sn in r²SCAN is often half the real one."], "caution": "Some of these results are doubtful; see the notes after them.", "structure": {"cell": {"a": 5.27, "c": 14.021}, "sites": [["Zn", "6a", 0, 0, 0], ["Sn", "6a", 0, 0, 0.2179], ["O", "18b", 0.0358, 0.3569, 0.2876]], "relaxed_in": "r²SCAN", "starting_structure": "a calculated one from the Materials Project", "slab": {"atoms": 50, "thickness_A": 21.7, "surface_cell": {"a": 5.27, "b": 5.58, "gamma": 118.2}}}, "values": {"mean_surface_energy_J_per_m2": null, "ionisation_energy_eV": null, "electron_affinity_eV": null}, "ground_state": {"method": "r²SCAN", "program": "our DFT code", "energy_above_hull_meV_per_atom": 32, "magnetic_order": "none"}, "notes_on_the_results": {"notes": ["As cut, the slab has an electric field inside, from a polar cut or from charge that passes between its sides, and it wasn't relaxed. Another termination of this face needn't have one. Such a field tilts a slab's levels, and makes its energy depend on its thickness. So its figures are unreliable, and none is given as a value.", "The remaining notes are on the crystal's structure and ground state.", "Only estimates put some other structures of this formula higher, so one may still be lower. They rest partly on a stored DFT result in VASP's r²SCAN+rVV10, shifted by a fit to the scale of our DFT code's r²SCAN, and partly on a structure that a learned potential relaxed, and DFT didn't."], "on_the_method": {"known_error": "None applies, since it gives no value."}}, "run_times": {"this_property": ["The learned potential PET-OMat, first guess at the structure, which DFT may not use (10 atoms): 9 s on 4 vCPUs (AMD EPYC).", "The learned potential PET-OMat, screening and relaxations of candidate slabs, 4 runs (at most 128 atoms): from 68 s (1 face) to 5.6 min (13 faces) on 16 vCPUs, summing to 10 min.", "Our DFT code, r²SCAN relaxation in a fixed cell (40 atoms, 9 k-points, cell with vacuum, 6 steps): 3.6 min on 4 vCPUs (AMD EPYC 9R45).", "Our DFT code, r²SCAN relaxation in a fixed cell, 4 runs (cell with vacuum): from 4.2 min (60 atoms, 9 k-points, 7 steps) to 96 min (100 atoms, 28 k-points, 10 steps) on 16 vCPUs, summing to 1.9 h.", "Our DFT code, r²SCAN single point (40 atoms, 12 k-points, cell with vacuum): 4 s on one H100 GPU.", "Our DFT code, r²SCAN single point, 7 runs: from 6 s (10 atoms, 112 k-points) to 2.0 min (10 atoms, 1,870 k-points) on 4 vCPUs, summing to 4.1 min.", "Our DFT code, r²SCAN single point, 15 runs: from 16 s (50 atoms, 16 k-points, cell with vacuum) to 50 min (100 atoms, 66 k-points, cell with vacuum) on 16 vCPUs, summing to 1.9 h.", "Our DFT code, r²SCAN single point with band energies (60 atoms, 12 k-points, bands at 29 k-points, cell with vacuum): 3.0 min on 16 vCPUs (AMD EPYC).", "Our DFT code, r²SCAN single point with band energies, 2 runs (10 atoms, bands at 1 k-point): 3 s (4×4×4 k-mesh) and 7 s (108 k-points) on 4 vCPUs.", "Our DFT code, HSE06 single point, 3 runs: from 18 s (10 atoms, 108 k-points) to 2.0 h (60 atoms, 12 k-points, cell with vacuum) on 16 vCPUs, summing to 2.1 h.", "Together these used 98 vCPU-hours and 4 s of an H100.", "These runs were for 5 cuts of its faces together."]}}